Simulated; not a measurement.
{"formula": "MoGe2", "space_group": "I4/mmm", "property": "phonon-limited electrical resistivity", "method": {"name": "Harmonic phonons and their coupling to the electrons by linear response in r²SCAN, without spin–orbit coupling, and then the Boltzmann equation, whose result our own script scales to the converged plasma energy", "program": "dft", "known_error": "In our tests it gave 0.35 to 1.6 times the measured resistivities of 37 compounds, and typically 0.85 times."}, "notes": ["The mesh of phonons stands for a supercell 12 Å wide. The electrons' smearing of 0.4 eV, with which the phonons were calculated, can hide a weak charge-density wave. For the sums over the Fermi surface, the phonons and their coupling were interpolated onto a much denser mesh.", "The resistivity that is given without an axis is the inverse of the conductivity's mean over directions, the mean free path is a mean too, and the plasma energy a root mean square.", "In our tests on 20 superconductors, λ in r²SCAN was typically 1.5 times the value inferred from experiment.", "The remaining notes are on the crystal's structure and ground state.", "A real form can lie above another if it is made at high pressure or temperature. DFT can also misrank two forms, as r²SCAN puts rutile above anatase, and hcp Co above bcc."], "caution": "Some of these results are doubtful; see the notes after them.", "structure": {"cell": {"a": 3.319, "c": 8.192}, "sites": [["Mo", "2a", 0, 0, 0], ["Ge", "4e", 0, 0, 0.3384]], "relaxed_in": "r²SCAN", "starting_structure": "a calculated one from the Materials Project"}, "values": {"resistivity_300K_microohm_cm": 27, "resistivity_by_axis_300K_microohm_cm": {"a": 33, "c": 20}, "resistivity_rise_300K_percent_per_K": 0.38, "resistivity_77K_microohm_cm": 2.9, "resistivity_of_8nm_wire_along_best_of_three_axes_300K_microohm_cm": 39, "current_weighted_mean_free_path_300K_nm": 23, "drude_lifetime_300K_fs": 39, "electronic_thermal_conductivity_by_wiedemann_franz_300K_W_per_m_K": 27, "plasma_energy_eV": 2.2, "plasma_energy_by_axis_eV": {"a": 2.0, "c": 2.5}, "root_mean_square_fermi_speed_1e6_m_per_s": 0.52, "states_of_both_spins_at_fermi_level_per_eV_per_atom": 0.1, "electron_phonon_coupling_lambda": 0.11, "transport_electron_phonon_coupling": 0.11, "phonon_energy_below_which_half_of_the_transport_coupling_lies_meV": 24, "phonon_energy_below_which_half_of_the_resistivity_at_77K_lies_meV": 23}, "measured": ["Measured on MoGe2 (phase not stated): resistivity 153 μΩ cm."], "ground_state": {"method": "r²SCAN", "program": "dft", "energy_above_hull_meV_per_atom": 47, "magnetic_order": "none"}, "notes_on_the_results": {"notes": ["The density of states is averaged over much less than 0.1 eV, and a mean over that range differs from it.", "In μΩ cm, the resistivity is 1207 times the transport coupling, λ_tr, over the square of the plasma energy in eV, times 0.93 for how fully 300 K excites the phonons, and times 1.02 for the rest: the current favours the states that scatter least, and the bands change within kT of the Fermi level. The rise with temperature and the value at 77 K are by Ziman's formula, which at 77 K lay 10 to 80% above the full Boltzmann equation in our tests.", "The wire is a square one along c, the best of three directions at right angles, whose walls scatter every electron diffusely. Wires in other directions may differ: in our two tests on cubic metals, they gave up to 7% more in NiAl, and about twice as much in ReO₃.", "The mean free path isn't scaled to the converged plasma energy, and its convergence with the mesh for the Fermi surface wasn't checked. With an eighth of the points on the mesh for the Fermi surface, the resistivity comes out 6% higher, and changes by up to 7% along single directions, and the wire's differs by 5%. That is usually mostly the coarser mesh's own error, and no error bar. The full mesh's density of states is within 3% of the converged one. The phonons' own mesh wasn't refined. At q = (0.5, 0, 0.5) in the reciprocal axes of the cell that is given, where a distortion would double the primitive cell, the phonons are merely interpolated, so an instability there could be missed.", "The remaining notes are on the crystal's structure and ground state.", "The crystal lies 47 meV per atom above another structure of this formula, a measured one (COD 1528384) in space group Pnma."]}, "run_times": {"this_property": ["r²SCAN single point (3 atoms, 200 k-points): 5 s on 4 vCPUs (AMD EPYC).", "r²SCAN relaxation (3 atoms, 864 k-points, 3 steps): 7 s on 4 vCPUs (AMD EPYC).", "r²SCAN relaxation (3 atoms, 4,608 k-points, 3 steps): 5 s on 16 vCPUs (AMD EPYC).", "r²SCAN DFPT electron–phonon coupling with its ground state, Boltzmann resistivity and Eliashberg equations (3 atoms, 864 k-points, 32-point q-mesh, 16,384-point fine k- and q-mesh): 21 min on 16 vCPUs (AMD EPYC).", "Together these used 5.6 vCPU-hours."]}}